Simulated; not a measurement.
{"title": "Surface group's replacement, on hydroxylated β-Ga₂O₃(010), with 5.8 terminal OH and 5.8 bridging OH per nm²: AcOH replaces a surface OH with OAc, releasing H₂O", "sort": "surface group's replacement", "process": "Steps of this sort occur in a surface's treatment before or during atomic layer deposition. These molecules and this surface are one of many combinations that were calculated for comparison, and need not be a working process.", "equation": "OH* + AcOH → OAc* + H₂O", "notation": "A star marks what is bound to the surface.", "surface": "hydroxylated β-Ga₂O₃(010), with 5.8 terminal OH and 5.8 bridging OH per nm²", "molecules": ["AcOH, acetic acid", "H₂O, water"], "series": [{"series": "on several surfaces: AcOH replaces a surface OH with OAc, releasing H₂O", "what_changes": "the surface", "here": "hydroxylated β-Ga₂O₃(010), with 5.8 terminal OH and 5.8 bridging OH per nm²"}, {"series": "on hydroxylated β-Ga₂O₃(010), with 5.8 terminal OH and 5.8 bridging OH per nm²: HY replaces a surface OH with Y, releasing H₂O", "what_changes": "the molecule HY", "here": "AcOH"}], "method": {"slab": "The slab was cut from the bulk crystal, with 6 planes, of which the lowest 2 are held. Water was split on it, at places that were sought with the learned potential PET-MAD and ranked in r²SCAN+rVV10. Its back has the same ending, which is held too. The cell has r²SCAN+rVV10's own lattice constants. For this record DFT relaxed all but the 64 held atoms of the slab's 168 (Ga₄₈H₃₂O₈₈), in a periodic cell of 11.59 by 12.21 Å at 104° (1.37 nm²) that is 27.5 Å high.", "dft": "Plane-wave PAW DFT in our DFT code, with a cutoff of 540 eV (around which the plane waves fade out), the Γ point alone, Gaussian smearing of 0.01 eV and a dipole correction. Each gas is one molecule in a box, at the same cutoff. Structures were converged on r²SCAN+rVV10's own forces, to 0.03 eV/Å unless a doubt says otherwise, by our optimiser, in which a learned potential only chooses the next point. Each energy is then a single point with a search for lower electronic states, magnetic ones included. The values in HSE06-D3(BJ), rev-vdW-DF2, RPBE and ωB97M-V are such single points on r²SCAN+rVV10's structures, and not those methods' own minima or saddles. RPBE has no dispersion term, so can put a state that dispersion binds, as it does a large adsorbed molecule, far too high.", "search": "Paths were searched with the potential PET-MAD (PET-MAD-S 1.6, learned from r²SCAN without spin), with D3(BJ) added. From 10 choices of reacting atoms it relaxed 288 poses with the bonds half made, tried to climb from 34 of them to saddles, and drove the bonds from 20 other starts, and found 18 paths, repeats included. The choices were of these sorts: in place of an OH bonded to one Ga, with the molecule's hydrogen going straight to the OH; in place of an OH bonded to one Ga, with the acid's other oxygen binding; at a Ga atom bonded to five O, beside an OH bonded to one Ga, with the molecule's hydrogen going straight to the OH; at a Ga atom bonded to five O, beside an OH bonded to one Ga, with the acid's other oxygen binding. A second learned potential made 187 further searches for saddles and relaxed 200 poses of the adsorbed gas. The path that is given began as the second potential's proposal. 7 of the lowest paths were then tried in DFT. The record gives one that runs downhill from the gas if there is one, and otherwise the lowest, preferring those without side reactions. Each saddle has a negative curvature in DFT, and was followed down on both sides. A lower path, or another reaction altogether, may exist. Any barrier between the gas and the path's start wasn't searched for in DFT.", "zero_point_terms": "They are harmonic, from the vibrations of 16 atoms at and around the reacting bonds, with all the others held. Each is for r²SCAN+rVV10's own states, and needn't suit a method whose value is between others.", "warnings": "The optimiser's points go through the program's interface for dynamics, which can warn of a trajectory's energy whenever the search jumps to an unrelated structure. A real change of electronic state at a given structure shows against its single point, and is then listed as a doubt."}, "known_errors": ["This sort of step hasn't been checked against measurements. Where 17 of our saddles' energies from the gas were set against experiments, mostly for small molecules on silicon and metals, r²SCAN+rVV10 was off by 0.38 eV on average (70% of their mean size), and too low in 16. On the same structures the error was 0.30 eV (55%) in rev-vdW-DF2, 0.28 eV (51%) in RPBE.", "In 97 random steps of this kind, searched with one potential, a second search with twice the tries found a path more than 0.1 eV lower, or one with no barrier, in 16, where barriers averaged 0.9 eV. Three slower ones hadn't ended, and neither search can find a mechanism that wasn't among its routes.", "On our structures, mostly of non-metals, VASP's single points repeated 133 of r²SCAN+rVV10's barriers to 0.008 eV on average (1% of their mean size), and 159 reaction energies to 0.012 eV (1%). A finer k-mesh moved such values by under 0.01 eV on average (under 1%), and by 0.17 eV at most.", "Energies are electronic ones, extrapolated to no smearing, with no zero-point, thermal or entropy terms and no spin–orbit coupling. They hold for this slab and coverage, and the slab's size wasn't varied for this case."], "reacting_bonds": {"site_and_mechanism": "in place of an OH bonded to one Ga, with the acid's other oxygen binding", "bonds_to_form": ["H176–O155", "Ga127–O171"], "bonds_to_break": ["O172–H176"], "bonds_free_to_break_or_stay": ["Ga127–O155"]}, "outcome": "One saddle was found on the path. The path's largest rise is from the path's start to the products apart.", "values": [{"quantity": "barrier", "definition": "The energy of the saddle less that of the path's start.", "eV": {"r²SCAN+rVV10": 0.0, "HSE06-D3(BJ)": 0.0, "rev-vdW-DF2": 0.0, "RPBE": 0.02, "ωB97M-V": 0.02}, "agreement": "The slab's 4 methods with dispersion span 0.02 eV.", "zero_point_term_to_add_eV": {"r²SCAN+rVV10": -0.04}}, {"quantity": "saddle's energy from the gas", "definition": "The energy of the saddle less that of the reactants apart. It's negative where the saddle lies below the gas's level.", "eV": {"r²SCAN+rVV10": -1.37, "HSE06-D3(BJ)": -1.23, "rev-vdW-DF2": -1.13, "RPBE": -0.24, "ωB97M-V": -1.27}, "agreement": "The slab's 4 methods with dispersion agree on the sign, and span 0.24 eV, or 18% of r²SCAN+rVV10's value. RPBE, without dispersion, has the same sign as r²SCAN+rVV10.", "zero_point_term_to_add_eV": {"r²SCAN+rVV10": -0.03}}, {"quantity": "reverse barrier", "definition": "The energy of the saddle less that of the path's end.", "eV": {"r²SCAN+rVV10": 0.0, "HSE06-D3(BJ)": 0.01, "rev-vdW-DF2": 0.0, "RPBE": -0.01, "ωB97M-V": 0.01}, "agreement": "The slab's 4 methods with dispersion span 0.01 eV.", "zero_point_term_to_add_eV": {"r²SCAN+rVV10": -0.04}}, {"quantity": "largest rise", "definition": "Each method's own largest rise from one state to a later one, between the reactants and the products, among the states that it calculated. In r²SCAN+rVV10 it's from the path's start to the products apart.", "eV": {"r²SCAN+rVV10": 0.73, "HSE06-D3(BJ)": 0.64, "rev-vdW-DF2": 0.6, "RPBE": 0.03, "ωB97M-V": 0.6}, "agreement": "The slab's 4 methods with dispersion span 0.13 eV, or 18% of r²SCAN+rVV10's value.", "zero_point_term_to_add_eV": {"r²SCAN+rVV10": -0.08}}, {"quantity": "adsorption energy", "definition": "The energy of the path's start less that of the reactants apart. It's negative where the gas binds, before it reacts. Only places near the reacting sites were searched.", "eV": {"r²SCAN+rVV10": -1.37, "HSE06-D3(BJ)": -1.23, "rev-vdW-DF2": -1.13, "RPBE": -0.26, "ωB97M-V": -1.28}, "agreement": "The slab's 4 methods with dispersion agree on the sign, and span 0.24 eV, or 18% of r²SCAN+rVV10's value. RPBE, without dispersion, has the same sign as r²SCAN+rVV10.", "zero_point_term_to_add_eV": {"r²SCAN+rVV10": 0.01}}, {"quantity": "reaction energy", "definition": "The energy of the products apart less that of the reactants apart. It's negative where the step releases energy. The surface after was relaxed from this path's end, and may not be in its lowest form.", "eV": {"r²SCAN+rVV10": -0.64, "HSE06-D3(BJ)": -0.59, "rev-vdW-DF2": -0.53, "RPBE": -0.25, "ωB97M-V": -0.68}, "agreement": "The slab's 4 methods with dispersion agree on the sign, and span 0.15 eV, or 23% of r²SCAN+rVV10's value. RPBE, without dispersion, has the same sign as r²SCAN+rVV10.", "zero_point_term_to_add_eV": {"r²SCAN+rVV10": -0.07}}, {"quantity": "reaction energy before anything leaves", "definition": "The energy of the path's end less that of the reactants apart.", "eV": {"r²SCAN+rVV10": -1.37, "HSE06-D3(BJ)": -1.24, "rev-vdW-DF2": -1.13, "RPBE": -0.23, "ωB97M-V": -1.28}, "agreement": "The slab's 4 methods with dispersion agree on the sign, and span 0.24 eV, or 18% of r²SCAN+rVV10's value. RPBE, without dispersion, has the same sign as r²SCAN+rVV10.", "zero_point_term_to_add_eV": {"r²SCAN+rVV10": 0.01}}, {"quantity": "desorption energy of what leaves", "definition": "The energy of the products apart less that of the path's end. It includes the surface's relaxation afterwards, and no barrier to it was searched for.", "eV": {"r²SCAN+rVV10": 0.73, "HSE06-D3(BJ)": 0.64, "rev-vdW-DF2": 0.6, "RPBE": -0.02, "ωB97M-V": 0.6}, "agreement": "The slab's 4 methods with dispersion agree on the sign, and span 0.13 eV, or 18% of r²SCAN+rVV10's value.", "zero_point_term_to_add_eV": {"r²SCAN+rVV10": -0.08}}], "notes": ["A separate search over sites and conformers found no product of this equation alone that lies more than 0.05 eV below this path's.", "No rate is given, since the barrier or the vibrations that were calculated don't support one."], "states": {"about": "All of these are r²SCAN+rVV10's, unless a key names another method. An atom's number is its place in the cell, and a bonded neighbour is any atom within about 1.3 times the sum of the covalent radii, which at a saddle can be a mere contact. Energies count from the surface before the step, with any arriving gas far away. An imaginary wavenumber is from DFT's curvature along a direction that the optimiser's model gave, so its size is a lower limit. Stiff vibrations are the harmonic ones above 1300 cm⁻¹, of the atoms around the reacting bonds alone. A slab's gap and edges are those of the whole thin slab at its k-points, surface states and underside included, so they aren't the material's own. Where a molecule has no bound empty level, its LUMO is a state of its box. The dipole is the whole cell's, and is positive where its positive end is on top.", "in_order": [{"state": "the surface before the step", "is": "a minimum", "lengths_Å": {"Ga127–O155": 1.86}, "stiff_vibrations_per_cm": [3319, 3830], "bonded_neighbours_Å": {"Ga127": "O155 1.86, O129 1.88, O107 1.88, O135 1.94, O112 2.06", "O155": "H161 0.96, Ga127 1.86"}, "bader_charges_e": {"Ga127": 2.0, "O155": -1.25}, "gap_eV": {"r²SCAN+rVV10": 3.46, "HSE06-D3(BJ)": 4.69}, "band_edges_from_the_vacuum_eV": {"r²SCAN+rVV10": {"highest_filled": -6.92, "lowest_empty": -3.46}, "HSE06-D3(BJ)": {"highest_filled": -7.78, "lowest_empty": -3.09}}, "dipole_e_Å": -0.04}, {"state": "the arriving gas", "is": "a molecule of C₂H₄O₂", "lengths_Å": {"O172–H176": 0.97}, "bonded_neighbours_Å": {"O171": "C170 1.20", "O172": "H176 0.97, C170 1.36", "H176": "O172 0.97"}, "bader_charges_e": {"O171": -1.23, "O172": -1.15, "H176": 0.59}, "homo_lumo_gap_eV": {"r²SCAN+rVV10": 6.05, "HSE06-D3(BJ)": 7.23}}, {"state": "the path's start", "is": "a minimum", "energy_eV": -1.37, "lengths_Å": {"H176–O155": 1.33, "Ga127–O171": 2.08, "O172–H176": 1.11, "Ga127–O155": 1.95}, "bonded_neighbours_Å": {"Ga127": "O129 1.92, O107 1.95, O135 1.95, O155 1.95, O112 2.04, O171 2.08", "O155": "H161 0.97, Ga127 1.95", "O171": "C170 1.26, Ga127 2.08", "O172": "H176 1.11, C170 1.28", "H176": "O172 1.11"}, "bader_charges_e": {"Ga127": 2.05, "O155": -1.27, "O171": -1.27, "O172": -1.23, "H176": 0.65, "sum over the atoms from the gas": -0.01}, "gap_eV": {"r²SCAN+rVV10": 3.51, "HSE06-D3(BJ)": 4.73}, "dipole_e_Å": 0.06}, {"state": "the saddle", "is": "a saddle", "energy_eV": -1.37, "lengths_Å": {"H176–O155": 1.2, "Ga127–O171": 2.04, "O172–H176": 1.21, "Ga127–O155": 1.98}, "angles_deg": {"O172–H176–O155": 169, "Ga127–O155–H176": 100, "O155–Ga127–O171": 91}, "imaginary_wavenumber_per_cm": 110, "bonded_neighbours_Å": {"Ga127": "O129 1.92, O107 1.95, O135 1.95, O155 1.98, O112 2.03, O171 2.04", "O155": "H161 0.98, H176 1.20, Ga127 1.98", "O171": "C170 1.27, Ga127 2.04", "O172": "H176 1.21, C170 1.27", "H176": "O155 1.20, O172 1.21"}, "bader_charges_e": {"Ga127": 2.05, "O155": -1.27, "O171": -1.27, "O172": -1.23, "H176": 0.65}, "gap_eV": {"r²SCAN+rVV10": 3.51, "HSE06-D3(BJ)": 4.73}, "dipole_e_Å": 0.0}, {"state": "the path's end", "is": "a minimum", "energy_eV": -1.37, "lengths_Å": {"H176–O155": 1.11, "Ga127–O171": 2.01, "O172–H176": 1.33, "Ga127–O155": 2.01}, "bonded_neighbours_Å": {"Ga127": "O129 1.92, O135 1.95, O107 1.96, O155 2.01, O171 2.01, O112 2.02", "O155": "H161 0.98, H176 1.11, Ga127 2.01", "O171": "C170 1.28, Ga127 2.01", "O172": "C170 1.25", "H176": "O155 1.11"}, "bader_charges_e": {"Ga127": 2.05, "O155": -1.28, "O171": -1.27, "O172": -1.24, "H176": 0.65}, "gap_eV": {"r²SCAN+rVV10": 3.51, "HSE06-D3(BJ)": 4.73}, "dipole_e_Å": -0.06}, {"state": "the surface after the step", "is": "a minimum", "lengths_Å": {"Ga127–O171": 2.09}, "bonded_neighbours_Å": {"Ga127": "O129 1.91, O107 1.93, O135 1.96, O112 1.99, O172 2.04, O171 2.09, C170 2.41", "O171": "C170 1.26, Ga127 2.09", "O172": "C170 1.29, Ga127 2.04"}, "bader_charges_e": {"Ga127": 2.03, "O171": -1.24, "O172": -1.27}, "gap_eV": {"r²SCAN+rVV10": 3.5, "HSE06-D3(BJ)": 4.72}, "band_edges_from_the_vacuum_eV": {"r²SCAN+rVV10": {"highest_filled": -6.71, "lowest_empty": -3.22}, "HSE06-D3(BJ)": {"highest_filled": -7.57, "lowest_empty": -2.85}}, "dipole_e_Å": 0.12, "other_bonds_since_the_reactants": "Ga127–O172 formed"}, {"state": "the leaving gas", "is": "a molecule of H₂O", "lengths_Å": {"H176–O155": 0.96}, "stiff_vibrations_per_cm": [1642, 3810, 3913], "bonded_neighbours_Å": {"O155": "H176 0.96, H161 0.96", "H176": "O155 0.96"}, "bader_charges_e": {"O155": -1.14, "H176": 0.57}, "homo_lumo_gap_eV": {"r²SCAN+rVV10": 7.22, "HSE06-D3(BJ)": 7.97}}]}, "structures": {"about": "Positions in Å of the reacting groups and the atoms that hold them, with the vacuum along +z. The slab is periodic in its plane, so two bonded atoms may be printed a cell apart. The minima and saddles are r²SCAN+rVV10's.", "the path's start": "O107 4.43 7.85 14.09; O112 7.04 7.94 14.17; Ga127 5.61 7.85 15.63; O129 5.81 9.76 15.54; O135 5.80 5.91 15.69; O155 4.18 7.77 16.96; H161 3.53 8.47 16.75; C169 7.90 8.76 19.22; C170 6.78 8.32 18.34; O171 7.03 8.00 17.15; O172 5.61 8.31 18.85; H173 8.31 9.69 18.83; H174 8.69 8.01 19.19; H175 7.56 8.91 20.24; H176 4.87 8.05 18.06", "the saddle": "O107 4.44 7.85 14.10; O112 7.04 7.94 14.17; Ga127 5.64 7.86 15.63; O129 5.80 9.77 15.54; O135 5.79 5.91 15.69; O155 4.17 7.80 16.96; H161 3.52 8.50 16.73; C169 7.87 8.81 19.20; C170 6.74 8.37 18.33; O171 7.01 8.01 17.14; O172 5.57 8.40 18.81; H173 8.28 9.74 18.80; H174 8.66 8.06 19.18; H175 7.53 8.98 20.22; H176 4.77 8.09 17.95", "the path's end": "O107 4.44 7.85 14.11; O112 7.04 7.94 14.16; Ga127 5.66 7.86 15.64; O129 5.80 9.77 15.53; O135 5.78 5.91 15.69; O155 4.14 7.83 16.95; H161 3.50 8.53 16.70; C169 7.89 8.81 19.18; C170 6.73 8.39 18.32; O171 7.00 8.00 17.13; O172 5.57 8.45 18.80; H173 8.34 9.71 18.75; H174 8.64 8.02 19.18; H175 7.56 9.02 20.19; H176 4.68 8.11 17.87"}, "run_times": ["search for the step's paths with the learned potential PET-MAD and D3(BJ) (176 atoms): 12,506 s on 16 vCPUs (AMD EPYC).", "first guesses at the step's saddles with the learned potential PET-MAD and D3(BJ) (176 atoms): 717 s on 16 vCPUs (AMD EPYC).", "searches for saddles and their ends with a learned potential, and not DFT, 3 runs (176 atoms): 37 to 395 s each on one shared H100.", "turning groups about their bonds, with no energies: 4 s on 4 vCPUs (AMD EPYC).", "relaxations with a learned potential, and not DFT, 2 runs (173 to 176 atoms): 48 to 51 s each on one shared H100.", "checks of the proposed structures with the learned potential PET-MAD and D3(BJ), 2 runs (176 atoms): 48 to 546 s each on 8 vCPUs (AMD EPYC, Intel Xeon).", "r²SCAN+rVV10 relaxation in our DFT code, with the learned potential PET-MAD choosing the steps, 11 runs (168 to 176 atoms): 39 to 378 s each on 16 vCPUs (AMD EPYC, Intel Xeon).", "r²SCAN+rVV10 single point in our DFT code, with a search for lower electronic states, 14 runs (168 to 176 atoms): 55 to 195 s each on 16 vCPUs (AMD EPYC, Intel Xeon).", "r²SCAN+rVV10 relaxation of a molecule in our DFT code, with the learned potential PET-MAD choosing the steps, 2 runs (3 to 8 atoms): 23 to 87 s each on 8 vCPUs (AMD EPYC, Intel Xeon).", "r²SCAN+rVV10 single point of a molecule in our DFT code, with a search for lower electronic states, 2 runs (3 to 8 atoms): 24 to 27 s each on 8 vCPUs (AMD EPYC, AMD EPYC 9755).", "r²SCAN+rVV10 search for saddles and their ends in our DFT code, with the learned potential PET-MAD choosing the steps (176 atoms): 1,504 s on 16 vCPUs (Intel Xeon).", "search for the lowest product with the learned potential PET-MAD and D3(BJ) (176 atoms): 517 s on 16 vCPUs (Intel Xeon).", "rev-vdW-DF2 single point of a molecule in our DFT code, with a search for lower electronic states, 2 runs (3 to 8 atoms): 11 to 19 s each on 8 vCPUs (AMD EPYC, AMD EPYC 9755).", "RPBE single point of a molecule in our DFT code, with a search for lower electronic states, 2 runs (3 to 8 atoms): 5 to 10 s each on 8 vCPUs (AMD EPYC, AMD EPYC 9755).", "HSE06-D3(BJ) single point of a molecule in our DFT code, with a search for lower electronic states, 2 runs (3 to 8 atoms): 10 to 26 s each on 8 vCPUs (AMD EPYC, AMD EPYC 9755).", "ωB97M-V single point of a molecule in our DFT code, with a search for lower electronic states, 2 runs (3 to 8 atoms): 46 to 116 s each on 8 vCPUs (AMD EPYC 9755, Intel Xeon).", "rev-vdW-DF2 single point in our DFT code, with a search for lower electronic states (168 atoms): 60 s on 16 vCPUs (AMD EPYC).", "RPBE single point in our DFT code, with a search for lower electronic states (168 atoms): 49 s on 16 vCPUs (Intel Xeon).", "HSE06-D3(BJ) single point in our DFT code, with a search for lower electronic states (168 atoms): 18 s on one H200.", "ωB97M-V single point in our DFT code, with a search for lower electronic states (168 atoms): 33 s on one H200.", "rev-vdW-DF2 single points on 4 structures in our DFT code, with a search for lower electronic states (176 atoms): 270 s on 16 vCPUs (AMD EPYC).", "RPBE single points on 4 structures in our DFT code, with a search for lower electronic states (176 atoms): 589 s on 16 vCPUs (Intel Xeon).", "HSE06-D3(BJ) single points on 4 structures in our DFT code, with a search for lower electronic states (176 atoms): 2,207 s on 16 vCPUs (AMD EPYC 9755).", "ωB97M-V single points on 4 structures in our DFT code, with a search for lower electronic states (176 atoms): 10,095 s on 16 vCPUs (Intel Xeon).", "r²SCAN+rVV10 force constants by finite differences in our DFT code, 5 runs (168 to 176 atoms): 1,158 to 1,936 s each on 16 vCPUs (Intel Xeon, Intel Xeon 6975P-C).", "r²SCAN+rVV10 force constants by finite differences in our DFT code, 2 runs (3 to 8 atoms): 45 to 296 s each on 8 vCPUs (AMD EPYC 9755, Intel Xeon)."]}